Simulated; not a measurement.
{"material": "amorphous Hf₀.₉Zn₀.₁O₁.₆₃N₀.₁₈ on GaN", "family": "amorphous insulators on GaN and silicon carbide", "design": {"channel": "GaN", "host": "Hf", "guest": "Zn", "share": 0.1, "nitrogen": 0.1}, "what": "one periodic stack of amorphous Hf₀.₉Zn₀.₁O₁.₆₃N₀.₁₈ and GaN(0001), with two interfaces", "formula": "Ga120Hf35Zn4H18N128O71", "method": "Quenched from the melt with the learned potential PET-MAD, and partly relaxed in r²SCAN with the channel's inner planes held. The barriers use this stack's line-up, HSE06 edges for the channel, and dielectric-dependent PBE0 edges for the vibrating glass. The channel is two mirrored halves, whose backs are capped with hydrogen and face each other across a gap.", "check_against_measurements": {"summary": "Barriers for holes were compared with 18 photoemission values from three groups, mostly of simple oxides on GaN. A change of insulator within one group's values was 0.63 eV off, against 1.03 eV for predicting no change, but among the metal oxides alone it was hardly better than predicting no change. Barriers for electrons failed the same check (1.6 eV off, no better than no change), and oxynitrides, the interface's own dipole and the other properties are unchecked.", "properties": {"barrier for holes": {"bar": "missed, with an error in a change of 0.63 eV, where 0.5 was allowed and predicting no change gives 1.03", "least_change_taken_as_resolved": "0.65 eV"}}, "failed": {"barrier for electrons": "an error in a change of 1.63 eV, against a bar of 0.50 and 1.60 for predicting no change"}}, "known_limit": "Against 12 measured cases on GaN and SiC, ten of this method's conduction edges were within about 0.8 eV, as often high as low. MgO's was about 3 eV too low, and that of an oxide of Al and Ti 1.5 eV too high. So a change in the barrier for electrons between insulators was no better than predicting none.", "caveats": ["By our own rule, a cell is partly crystallised if its cations' strongest Bragg peak is over half a perfect crystal's. Glassy ones have 0.15 to 0.4 of it, and some lie between.", "The hybrid's gaps of these glasses can miss those of real films by about 2 eV either way. Silica's is 9.9 eV against a measured 8.9 (Afanas'ev and Stesmans, 2000), and MgO's barriers on GaN are 2.3 eV for holes and 0.1 for electrons, against a measured 1.2 and 2.8 (Supardan and colleagues, 2019)."], "against_photoemission": "This very pair wasn't compared. In the check's HfO₂ on GaN, the barrier for holes is 0.31 eV above the median of 2 series of measurements (whose values span 1.3 eV). Nitrogen moves the valence edge, and this design may miss by another amount.", "quench_ps": 13.8, "partly_crystallised": false, "strongest_bragg_peak_of_the_cations": 0.258, "barriers_ev": {"electrons": 1.164, "holes": 0.795}, "r2scan_gap_at_one_k_point_ev": 2.409, "largest_force_left_ev_angstrom": 0.07, "structure_from_learned_potential": {"lattice_angstrom": [[9.567, 5.524, 0.0], [-9.567, 5.524, 0.0], [0.0, 0.0, 44.525]], "sites_fractional": [["Ga", 0.9962, 0.5004, 0.6308], ["Ga", 0.1634, 0.8348, 0.6304], ["Ga", 0.0006, 0.002, 0.6294], ["Ga", 0.163, 0.3339, 0.6305], ["Ga", 0.3322, 0.6672, 0.6277], ["Ga", 0.3297, 0.1666, 0.6319], ["Ga", 0.4935, 0.4977, 0.6278], ["Ga", 0.666, 0.8332, 0.6301], ["Ga", 0.5015, 0.0057, 0.6303], ["Ga", 0.6643, 0.3394, 0.6303], ["Ga", 0.8279, 0.6678, 0.6297], ["Ga", 0.8334, 0.1671, 0.6302], ["N", 0.1629, 0.6674, 0.6163], ["N", 0.3311, 0.0005, 0.6162], ["N", 0.1667, 0.1689, 0.616], ["N", 0.3289, 0.4997, 0.6144], ["N", 0.5008, 0.8379, 0.6161], ["N", 0.4947, 0.3305, 0.6154], ["N", 0.6618, 0.6655, 0.6151], ["N", 0.8333, 0.0013, 0.6154], ["N", 0.6681, 0.1722, 0.6169], ["N", 0.8314, 0.5021, 0.6158], ["N", 0.9969, 0.8331, 0.6159], ["N", 0.9965, 0.3351, 0.6157], ["Ga", 0.1656, 0.6666, 0.572], ["Ga", 0.333, 0.0002, 0.5722], ["Ga", 0.1673, 0.1673, 0.5721], ["Ga", 0.3325, 0.4995, 0.5711], ["Ga", 0.5007, 0.8345, 0.5719], ["Ga", 0.499, 0.3322, 0.5717], ["Ga", 0.6663, 0.6667, 0.5715], ["Ga", 0.8336, 0.0004, 0.5718], ["Ga", 0.6672, 0.1676, 0.5723], ["Ga", 0.8333, 0.5001, 0.572], ["Ga", 0.9997, 0.8332, 0.5719], ["Ga", 0.9996, 0.3337, 0.572], ["N", 0.0, 0.5, 0.5575], ["N", 0.1667, 0.8333, 0.5575], ["N", 0.0, 0.0, 0.5575], ["N", 0.1667, 0.3333, 0.5575], ["N", 0.3333, 0.6667, 0.5575], ["N", 0.3333, 0.1667, 0.5575], ["N", 0.5, 0.5, 0.5575], ["N", 0.6667, 0.8333, 0.5575], ["N", 0.5, 0.0, 0.5575], ["N", 0.6667, 0.3333, 0.5575], ["N", 0.8333, 0.6667, 0.5575], ["N", 0.8333, 0.1667, 0.5575], ["Ga", 0.0, 0.5, 0.5135], ["Ga", 0.1667, 0.8333, 0.5135], ["Ga", 0.0, 0.0, 0.5135], ["Ga", 0.1667, 0.3333, 0.5135], ["Ga", 0.3333, 0.6667, 0.5135], ["Ga", 0.3333, 0.1667, 0.5135], ["Ga", 0.5, 0.5, 0.5135], ["Ga", 0.6667, 0.8333, 0.5135], ["Ga", 0.5, 0.0, 0.5135], ["Ga", 0.6667, 0.3333, 0.5135], ["Ga", 0.8333, 0.6667, 0.5135], ["Ga", 0.8333, 0.1667, 0.5135], ["N", 0.1667, 0.6667, 0.4991], ["N", 0.3333, 1.0, 0.4991], ["N", 0.1667, 0.1667, 0.4991], ["N", 0.3333, 0.5, 0.4991], ["N", 0.5, 0.8333, 0.4991], ["N", 0.5, 0.3333, 0.4991], ["N", 0.6667, 0.6667, 0.4991], ["N", 0.8333, 1.0, 0.4991], ["N", 0.6667, 0.1667, 0.4991], ["N", 0.8333, 0.5, 0.4991], ["N", 0.0, 0.8333, 0.4991], ["N", 1.0, 0.3333, 0.4991], ["Ga", 0.1667, 0.6667, 0.4552], ["Ga", 0.3333, 1.0, 0.4552], ["Ga", 0.1667, 0.1667, 0.4552], ["Ga", 0.3333, 0.5, 0.4552], ["Ga", 0.5, 0.8333, 0.4552], ["Ga", 0.5, 0.3333, 0.4552], ["Ga", 0.6667, 0.6667, 0.4552], ["Ga", 0.8333, 1.0, 0.4552], ["Ga", 0.6667, 0.1667, 0.4552], ["Ga", 0.8333, 0.5, 0.4552], ["Ga", 0.0, 0.8333, 0.4552], ["Ga", 1.0, 0.3333, 0.4552], ["N", 0.0, 0.5, 0.4408], ["N", 0.1667, 0.8333, 0.4408], ["N", 0.0, 0.0, 0.4408], ["N", 0.1667, 0.3333, 0.4408], ["N", 0.3333, 0.6667, 0.4408], ["N", 0.3333, 0.1667, 0.4408], ["N", 0.5, 0.5, 0.4408], ["N", 0.6667, 0.8333, 0.4408], ["N", 0.5, 0.0, 0.4408], ["N", 0.6667, 0.3333, 0.4408], ["N", 0.8333, 0.6667, 0.4408], ["N", 0.8333, 0.1667, 0.4408], ["Ga", 0.0, 0.5, 0.3968], ["Ga", 0.1667, 0.8333, 0.3968], ["Ga", 0.0, 0.0, 0.3968], ["Ga", 0.1667, 0.3333, 0.3968], ["Ga", 0.3333, 0.6667, 0.3968], ["Ga", 0.3333, 0.1667, 0.3968], ["Ga", 0.5, 0.5, 0.3968], ["Ga", 0.6667, 0.8333, 0.3968], ["Ga", 0.5, 0.0, 0.3968], ["Ga", 0.6667, 0.3333, 0.3968], ["Ga", 0.8333, 0.6667, 0.3968], ["Ga", 0.8333, 0.1667, 0.3968], ["N", 0.1667, 0.6667, 0.3825], ["N", 0.3333, 1.0, 0.3825], ["N", 0.1667, 0.1667, 0.3825], ["N", 0.3333, 0.5, 0.3825], ["N", 0.5, 0.8333, 0.3825], ["N", 0.5, 0.3333, 0.3825], ["N", 0.6667, 0.6667, 0.3825], ["N", 0.8333, 1.0, 0.3825], ["N", 0.6667, 0.1667, 0.3825], ["N", 0.8333, 0.5, 0.3825], ["N", 0.0, 0.8333, 0.3825], ["N", 1.0, 0.3333, 0.3825], ["H", 0.3333, 1.0, 0.3595], ["H", 0.1667, 0.1667, 0.3595], ["H", 0.3333, 0.5, 0.3595], ["H", 0.5, 0.8333, 0.3595], ["H", 0.6667, 0.6667, 0.3595], ["H", 0.6667, 0.1667, 0.3595], ["H", 0.8333, 0.5, 0.3595], ["H", 0.0, 0.8333, 0.3595], ["H", 1.0, 0.3333, 0.3595], ["Ga", 0.0064, 0.5034, 0.0013], ["Ga", 0.1682, 0.8326, 0.9985], ["Ga", 0.0025, 0.9993, 0.0004], ["Ga", 0.1727, 0.3334, 0.0047], ["Ga", 0.3335, 0.6659, 0.9985], ["Ga", 0.3372, 0.1663, 0.9999], ["Ga", 0.503, 0.5037, 0.0023], ["Ga", 0.6701, 0.8322, 0.9994], ["Ga", 0.5025, 0.9988, 0.001], ["Ga", 0.6699, 0.3336, 0.0021], ["Ga", 0.8295, 0.6623, 0.9973], ["Ga", 0.8357, 0.1678, 0.0011], ["N", 0.1715, 0.6706, 0.0144], ["N", 0.3341, 0.9976, 0.0141], ["N", 0.1691, 0.1618, 0.0153], ["N", 0.336, 0.5041, 0.0159], ["N", 0.5019, 0.8308, 0.0138], ["N", 0.5013, 0.3338, 0.0144], ["N", 0.6709, 0.6689, 0.0151], ["N", 0.836, 0.9991, 0.0142], ["N", 0.6683, 0.1655, 0.0151], ["N", 0.8372, 0.5016, 0.0145], ["N", 0.9995, 0.83, 0.0125], ["N", 0.0041, 0.336, 0.0153], ["Ga", 0.1681, 0.6679, 0.0582], ["Ga", 0.333, 0.9991, 0.0581], ["Ga", 0.167, 0.165, 0.059], ["Ga", 0.3343, 0.5019, 0.0592], ["Ga", 0.5003, 0.8325, 0.0579], ["Ga", 0.4998, 0.3332, 0.0585], ["Ga", 0.6682, 0.6677, 0.0584], ["Ga", 0.8334, 0.9993, 0.0582], ["Ga", 0.6668, 0.1662, 0.0587], ["Ga", 0.8341, 0.5012, 0.0583], ["Ga", 0.9998, 0.8322, 0.0573], ["Ga", 0.0001, 0.334, 0.059], ["N", 0.0, 0.5, 0.0727], ["N", 0.1667, 0.8333, 0.0727], ["N", 0.0, 0.0, 0.0727], ["N", 0.1667, 0.3333, 0.0727], ["N", 0.3333, 0.6667, 0.0727], ["N", 0.3333, 0.1667, 0.0727], ["N", 0.5, 0.5, 0.0727], ["N", 0.6667, 0.8333, 0.0727], ["N", 0.5, 0.0, 0.0727], ["N", 0.6667, 0.3333, 0.0727], ["N", 0.8333, 0.6667, 0.0727], ["N", 0.8333, 0.1667, 0.0727], ["Ga", 0.0, 0.5, 0.1167], ["Ga", 0.1667, 0.8333, 0.1167], ["Ga", 0.0, 0.0, 0.1167], ["Ga", 0.1667, 0.3333, 0.1167], ["Ga", 0.3333, 0.6667, 0.1167], ["Ga", 0.3333, 0.1667, 0.1167], ["Ga", 0.5, 0.5, 0.1167], ["Ga", 0.6667, 0.8333, 0.1167], ["Ga", 0.5, 0.0, 0.1167], ["Ga", 0.6667, 0.3333, 0.1167], ["Ga", 0.8333, 0.6667, 0.1167], ["Ga", 0.8333, 0.1667, 0.1167], ["N", 0.1667, 0.6667, 0.131], ["N", 0.3333, 1.0, 0.131], ["N", 0.1667, 0.1667, 0.131], ["N", 0.3333, 0.5, 0.131], ["N", 0.5, 0.8333, 0.131], ["N", 0.5, 0.3333, 0.131], ["N", 0.6667, 0.6667, 0.131], ["N", 0.8333, 1.0, 0.131], ["N", 0.6667, 0.1667, 0.131], ["N", 0.8333, 0.5, 0.131], ["N", 0.0, 0.8333, 0.131], ["N", 1.0, 0.3333, 0.131], ["Ga", 0.1667, 0.6667, 0.175], ["Ga", 0.3333, 1.0, 0.175], ["Ga", 0.1667, 0.1667, 0.175], ["Ga", 0.3333, 0.5, 0.175], ["Ga", 0.5, 0.8333, 0.175], ["Ga", 0.5, 0.3333, 0.175], ["Ga", 0.6667, 0.6667, 0.175], ["Ga", 0.8333, 1.0, 0.175], ["Ga", 0.6667, 0.1667, 0.175], ["Ga", 0.8333, 0.5, 0.175], ["Ga", 0.0, 0.8333, 0.175], ["Ga", 1.0, 0.3333, 0.175], ["N", 0.0, 0.5, 0.1894], ["N", 0.1667, 0.8333, 0.1894], ["N", 0.0, 0.0, 0.1894], ["N", 0.1667, 0.3333, 0.1894], ["N", 0.3333, 0.6667, 0.1894], ["N", 0.3333, 0.1667, 0.1894], ["N", 0.5, 0.5, 0.1894], ["N", 0.6667, 0.8333, 0.1894], ["N", 0.5, 0.0, 0.1894], ["N", 0.6667, 0.3333, 0.1894], ["N", 0.8333, 0.6667, 0.1894], ["N", 0.8333, 0.1667, 0.1894], ["Ga", 0.0, 0.5, 0.2333], ["Ga", 0.1667, 0.8333, 0.2333], ["Ga", 0.0, 0.0, 0.2333], ["Ga", 0.1667, 0.3333, 0.2333], ["Ga", 0.3333, 0.6667, 0.2333], ["Ga", 0.3333, 0.1667, 0.2333], ["Ga", 0.5, 0.5, 0.2333], ["Ga", 0.6667, 0.8333, 0.2333], ["Ga", 0.5, 0.0, 0.2333], ["Ga", 0.6667, 0.3333, 0.2333], ["Ga", 0.8333, 0.6667, 0.2333], ["Ga", 0.8333, 0.1667, 0.2333], ["N", 0.1667, 0.6667, 0.2477], ["N", 0.3333, 1.0, 0.2477], ["N", 0.1667, 0.1667, 0.2477], ["N", 0.3333, 0.5, 0.2477], ["N", 0.5, 0.8333, 0.2477], ["N", 0.5, 0.3333, 0.2477], ["N", 0.6667, 0.6667, 0.2477], ["N", 0.8333, 1.0, 0.2477], ["N", 0.6667, 0.1667, 0.2477], ["N", 0.8333, 0.5, 0.2477], ["N", 0.0, 0.8333, 0.2477], ["N", 1.0, 0.3333, 0.2477], ["H", 0.3333, 1.0, 0.2706], ["H", 0.1667, 0.1667, 0.2706], ["H", 0.3333, 0.5, 0.2706], ["H", 0.5, 0.8333, 0.2706], ["H", 0.6667, 0.6667, 0.2706], ["H", 0.6667, 0.1667, 0.2706], ["H", 0.8333, 0.5, 0.2706], ["H", 0.0, 0.8333, 0.2706], ["H", 1.0, 0.3333, 0.2706], ["O", 0.2014, 0.324, 0.964], ["Hf", 0.1691, 0.6799, 0.9276], ["O", 0.3416, 0.032, 0.7226], ["O", 0.3721, 0.7914, 0.7244], ["N", 0.1602, 0.3552, 0.672], ["O", 0.9336, 0.1547, 0.8966], ["O", 0.7537, 0.9551, 0.8428], ["O", 0.6722, 0.8355, 0.957], ["O", 0.1956, 0.1201, 0.8489], ["O", 0.0168, 0.0097, 0.9563], ["O", 0.5531, 0.3597, 0.7258], ["O", 0.1256, 0.4006, 0.9195], ["Hf", 0.1982, 0.01, 0.9302], ["Hf", 0.0245, 0.2017, 0.9385], ["Zn", 0.8644, 0.8353, 0.9375], ["N", 0.8016, 0.6444, 0.9549], ["O", 0.7072, 0.4784, 0.9038], ["O", 0.4959, 0.5281, 0.9618], ["Hf", 0.7204, 0.3382, 0.8723], ["Hf", 0.0452, 0.1288, 0.7566], ["O", 0.842, 0.039, 0.7867], ["Hf", 0.2917, 0.8771, 0.7525], ["N", 0.433, 0.7635, 0.8454], ["Hf", 0.6131, 0.4717, 0.8205], ["O", 0.1968, 0.524, 0.8201], ["O", 0.5982, 0.937, 0.8961], ["Hf", 0.8077, 0.1472, 0.8254], ["Hf", 0.1297, 0.5084, 0.7682], ["Hf", 0.0057, 0.35, 0.6959], ["O", 0.5178, 0.6021, 0.7205], ["Zn", 0.981, 0.6641, 0.6904], ["O", 0.6968, 0.8423, 0.6705], ["Hf", 0.7231, 0.0926, 0.7531], ["O", 0.1352, 0.1153, 0.7957], ["O", 0.4896, 0.6638, 0.909], ["O", 0.7295, 0.2023, 0.7901], ["N", 0.6365, 0.673, 0.8339], ["O", 0.0384, 0.9062, 0.8987], ["O", 0.9893, 0.6547, 0.9079], ["Hf", 0.4977, 0.0998, 0.8045], ["N", 0.5525, 0.295, 0.7927], ["N", 0.7638, 0.7606, 0.8961], ["O", 0.6788, 0.9271, 0.7273], ["N", 0.3259, 0.6656, 0.9546], ["Hf", 0.6425, 0.5247, 0.6967], ["O", 0.8785, 0.3337, 0.8471], ["O", 0.6362, 0.3526, 0.6717], ["O", 0.1967, 0.1757, 0.7288], ["O", 0.4031, 0.4376, 0.8131], ["O", 0.9231, 0.4728, 0.7647], ["Hf", 0.3219, 0.5141, 0.6936], ["Hf", 0.1934, 0.2965, 0.819], ["O", 0.5141, 0.9984, 0.9592], ["Hf", 0.5134, 0.7507, 0.7434], ["O", 0.1444, 0.707, 0.7778], ["O", 0.5084, 0.9718, 0.7705], ["Hf", 0.9483, 0.6765, 0.7625], ["Hf", 0.4477, 0.6414, 0.8122], ["O", 0.5948, 0.1816, 0.9007], ["O", 0.159, 0.8327, 0.6731], ["O", 0.9649, 0.8343, 0.7897], ["Zn", 0.3394, 0.8402, 0.6845], ["Hf", 0.3265, 0.4889, 0.9358], ["O", 0.8137, 0.5786, 0.7271], ["Hf", 0.0125, 0.0497, 0.8742], ["Hf", 0.8388, 0.9908, 0.6944], ["O", 0.2332, 0.3604, 0.8649], ["Hf", 0.1491, 0.9506, 0.8201], ["Hf", 0.6954, 0.3801, 0.7586], ["O", 0.9149, 0.183, 0.7302], ["Hf", 0.5131, 0.8409, 0.9359], ["Hf", 0.6325, 0.5894, 0.9246], ["O", 0.3481, 0.9805, 0.8395], ["O", 0.6154, 0.7708, 0.7827], ["Zn", 0.531, 0.171, 0.9418], ["O", 0.3333, 0.8422, 0.9069], ["O", 0.4789, 0.492, 0.6695], ["O", 0.9466, 0.8876, 0.8437], ["O", 0.788, 0.5296, 0.8482], ["O", 0.4993, 0.0222, 0.6722], ["O", 0.3252, 0.1483, 0.6739], ["Hf", 0.794, 0.8431, 0.8086], ["O", 0.1678, 0.8361, 0.955], ["O", 0.3488, 0.1462, 0.9585], ["Hf", 0.3483, 0.2685, 0.8803], ["O", 0.1652, 0.164, 0.9093], ["O", 0.0931, 0.8148, 0.7305], ["O", 0.3511, 0.6382, 0.7728], ["O", 0.436, 0.4114, 0.9116], ["O", 0.6209, 0.1245, 0.844], ["O", 0.8147, 0.6528, 0.6712], ["Hf", 0.5042, 0.1814, 0.6978], ["Hf", 0.8427, 0.4842, 0.9367], ["N", 0.164, 0.4818, 0.7249], ["O", 0.5242, 0.3252, 0.8561], ["O", 0.9531, 0.9584, 0.7276], ["O", 0.9783, 0.4949, 0.6735], ["O", 0.8529, 0.1616, 0.6723], ["O", 0.0106, 0.0032, 0.6714], ["O", 0.0212, 0.5364, 0.9595], ["O", 0.6829, 0.3338, 0.9606], ["O", 0.0873, 0.7629, 0.8437], ["O", 0.0025, 0.1986, 0.8412], ["Hf", 0.1507, 0.008, 0.7037], ["O", 0.3389, 0.6719, 0.6694], ["Hf", 0.4632, 0.0043, 0.8783], ["Hf", 0.037, 0.3624, 0.8771], ["Hf", 0.9057, 0.7098, 0.8738], ["O", 0.1574, 0.5814, 0.8819], ["O", 0.879, 0.378, 0.9023], ["O", 0.2924, 0.9982, 0.7866], ["O", 0.0964, 0.3167, 0.7812], ["Hf", 0.6143, 0.788, 0.871], ["O", 0.6696, 0.2118, 0.7296], ["Hf", 0.2233, 0.687, 0.8448], ["O", 0.8687, 0.1815, 0.961], ["O", 0.3392, 0.0842, 0.8966], ["O", 0.748, 0.5655, 0.7842]]}, "structure_after_r2scan": {"lattice_angstrom": [[9.567, 5.524, 0.0], [-9.567, 5.524, 0.0], [0.0, 0.0, 44.525]], "sites_fractional": [["Ga", 0.9959, 0.4987, 0.6307], ["Ga", 0.1634, 0.833, 0.6305], ["Ga", 0.0007, 0.0004, 0.6294], ["Ga", 0.1636, 0.3326, 0.6307], ["Ga", 0.3324, 0.6657, 0.6275], ["Ga", 0.3297, 0.1647, 0.6319], ["Ga", 0.4939, 0.4961, 0.6279], ["Ga", 0.6664, 0.8315, 0.63], ["Ga", 0.5015, 0.0041, 0.6303], ["Ga", 0.6639, 0.3372, 0.6304], ["Ga", 0.828, 0.6661, 0.6299], ["Ga", 0.8338, 0.1651, 0.63], ["N", 0.1629, 0.6658, 0.6161], ["N", 0.3312, 0.9989, 0.6162], ["N", 0.1668, 0.1674, 0.616], ["N", 0.3295, 0.4984, 0.6143], ["N", 0.5012, 0.8366, 0.616], ["N", 0.4947, 0.3288, 0.6154], ["N", 0.6623, 0.664, 0.6151], ["N", 0.8337, 0.9997, 0.6152], ["N", 0.6684, 0.1706, 0.6168], ["N", 0.8312, 0.5003, 0.6158], ["N", 0.997, 0.8315, 0.6159], ["N", 0.9969, 0.3337, 0.6156], ["Ga", 0.1655, 0.6665, 0.572], ["Ga", 0.333, 0.0002, 0.5723], ["Ga", 0.1674, 0.1673, 0.5722], ["Ga", 0.3325, 0.4993, 0.5712], ["Ga", 0.5009, 0.8344, 0.572], ["Ga", 0.4989, 0.332, 0.5718], ["Ga", 0.6664, 0.6666, 0.5716], ["Ga", 0.8336, 0.0002, 0.5718], ["Ga", 0.6673, 0.1676, 0.5724], ["Ga", 0.8331, 0.4999, 0.5721], ["Ga", 0.9996, 0.833, 0.572], ["Ga", 0.9998, 0.3336, 0.5721], ["N", 0.0, 0.5, 0.5575], ["N", 0.1667, 0.8333, 0.5575], ["N", 0.0, 0.0, 0.5575], ["N", 0.1667, 0.3333, 0.5575], ["N", 0.3333, 0.6667, 0.5575], ["N", 0.3333, 0.1667, 0.5575], ["N", 0.5, 0.5, 0.5575], ["N", 0.6667, 0.8333, 0.5575], ["N", 0.5, 0.0, 0.5575], ["N", 0.6667, 0.3333, 0.5575], ["N", 0.8333, 0.6667, 0.5575], ["N", 0.8333, 0.1667, 0.5575], ["Ga", 0.0, 0.5, 0.5135], ["Ga", 0.1667, 0.8333, 0.5135], ["Ga", 0.0, 0.0, 0.5135], ["Ga", 0.1667, 0.3333, 0.5135], ["Ga", 0.3333, 0.6667, 0.5135], ["Ga", 0.3333, 0.1667, 0.5135], ["Ga", 0.5, 0.5, 0.5135], ["Ga", 0.6667, 0.8333, 0.5135], ["Ga", 0.5, 0.0, 0.5135], ["Ga", 0.6667, 0.3333, 0.5135], ["Ga", 0.8333, 0.6667, 0.5135], ["Ga", 0.8333, 0.1667, 0.5135], ["N", 0.1667, 0.6667, 0.4991], ["N", 0.3333, 1.0, 0.4991], ["N", 0.1667, 0.1667, 0.4991], ["N", 0.3333, 0.5, 0.4991], ["N", 0.5, 0.8333, 0.4991], ["N", 0.5, 0.3333, 0.4991], ["N", 0.6667, 0.6667, 0.4991], ["N", 0.8333, 1.0, 0.4991], ["N", 0.6667, 0.1667, 0.4991], ["N", 0.8333, 0.5, 0.4991], ["N", 0.0, 0.8333, 0.4991], ["N", 1.0, 0.3333, 0.4991], ["Ga", 0.1667, 0.6667, 0.4552], ["Ga", 0.3333, 1.0, 0.4552], ["Ga", 0.1667, 0.1667, 0.4552], ["Ga", 0.3333, 0.5, 0.4552], ["Ga", 0.5, 0.8333, 0.4552], ["Ga", 0.5, 0.3333, 0.4552], ["Ga", 0.6667, 0.6667, 0.4552], ["Ga", 0.8333, 1.0, 0.4552], ["Ga", 0.6667, 0.1667, 0.4552], ["Ga", 0.8333, 0.5, 0.4552], ["Ga", 0.0, 0.8333, 0.4552], ["Ga", 1.0, 0.3333, 0.4552], ["N", 0.0, 0.5, 0.4408], ["N", 0.1667, 0.8333, 0.4408], ["N", 0.0, 0.0, 0.4408], ["N", 0.1667, 0.3333, 0.4408], ["N", 0.3333, 0.6667, 0.4408], ["N", 0.3333, 0.1667, 0.4408], ["N", 0.5, 0.5, 0.4408], ["N", 0.6667, 0.8333, 0.4408], ["N", 0.5, 0.0, 0.4408], ["N", 0.6667, 0.3333, 0.4408], ["N", 0.8333, 0.6667, 0.4408], ["N", 0.8333, 0.1667, 0.4408], ["Ga", 0.0, 0.5, 0.3968], ["Ga", 0.1667, 0.8333, 0.3968], ["Ga", 0.0, 0.0, 0.3968], ["Ga", 0.1667, 0.3333, 0.3968], ["Ga", 0.3333, 0.6667, 0.3968], ["Ga", 0.3333, 0.1667, 0.3968], ["Ga", 0.5, 0.5, 0.3968], ["Ga", 0.6667, 0.8333, 0.3968], ["Ga", 0.5, 0.0, 0.3968], ["Ga", 0.6667, 0.3333, 0.3968], ["Ga", 0.8333, 0.6667, 0.3968], ["Ga", 0.8333, 0.1667, 0.3968], ["N", 0.1667, 0.6667, 0.3825], ["N", 0.3333, 1.0, 0.3825], ["N", 0.1667, 0.1667, 0.3825], ["N", 0.3333, 0.5, 0.3825], ["N", 0.5, 0.8333, 0.3825], ["N", 0.5, 0.3333, 0.3825], ["N", 0.6667, 0.6667, 0.3825], ["N", 0.8333, 1.0, 0.3825], ["N", 0.6667, 0.1667, 0.3825], ["N", 0.8333, 0.5, 0.3825], ["N", 0.0, 0.8333, 0.3825], ["N", 1.0, 0.3333, 0.3825], ["H", 0.3333, 1.0, 0.3595], ["H", 0.1667, 0.1667, 0.3595], ["H", 0.3333, 0.5, 0.3595], ["H", 0.5, 0.8333, 0.3595], ["H", 0.6667, 0.6667, 0.3595], ["H", 0.6667, 0.1667, 0.3595], ["H", 0.8333, 0.5, 0.3595], ["H", 0.0, 0.8333, 0.3595], ["H", 1.0, 0.3333, 0.3595], ["Ga", 0.0059, 0.5042, 0.0009], ["Ga", 0.1676, 0.8331, 0.9981], ["Ga", 0.002, 0.9999, 0.9998], ["Ga", 0.1721, 0.3337, 0.0044], ["Ga", 0.3327, 0.6663, 0.9981], ["Ga", 0.3368, 0.1668, 0.9996], ["Ga", 0.5026, 0.5043, 0.0019], ["Ga", 0.6692, 0.8326, 0.9992], ["Ga", 0.5021, 0.999, 0.0009], ["Ga", 0.6698, 0.334, 0.002], ["Ga", 0.8287, 0.6629, 0.9969], ["Ga", 0.8357, 0.1686, 0.0009], ["N", 0.1709, 0.6713, 0.0142], ["N", 0.3338, 0.9981, 0.014], ["N", 0.169, 0.1625, 0.0151], ["N", 0.3357, 0.5044, 0.0157], ["N", 0.5012, 0.8311, 0.0138], ["N", 0.5012, 0.3344, 0.0143], ["N", 0.6702, 0.6693, 0.015], ["N", 0.8358, 0.9997, 0.014], ["N", 0.6682, 0.1659, 0.0151], ["N", 0.837, 0.5022, 0.0144], ["N", 0.9993, 0.8309, 0.0124], ["N", 0.0041, 0.337, 0.0152], ["Ga", 0.168, 0.668, 0.058], ["Ga", 0.3329, 0.9992, 0.0579], ["Ga", 0.1669, 0.165, 0.0587], ["Ga", 0.3342, 0.502, 0.0589], ["Ga", 0.5001, 0.8324, 0.0578], ["Ga", 0.4997, 0.3333, 0.0583], ["Ga", 0.6681, 0.6677, 0.0582], ["Ga", 0.8335, 0.9994, 0.058], ["Ga", 0.6668, 0.1663, 0.0586], ["Ga", 0.8342, 0.5013, 0.0581], ["Ga", 0.9996, 0.8323, 0.0571], ["Ga", 0.0001, 0.3342, 0.0588], ["N", 0.0, 0.5, 0.0727], ["N", 0.1667, 0.8333, 0.0727], ["N", 0.0, 0.0, 0.0727], ["N", 0.1667, 0.3333, 0.0727], ["N", 0.3333, 0.6667, 0.0727], ["N", 0.3333, 0.1667, 0.0727], ["N", 0.5, 0.5, 0.0727], ["N", 0.6667, 0.8333, 0.0727], ["N", 0.5, 0.0, 0.0727], ["N", 0.6667, 0.3333, 0.0727], ["N", 0.8333, 0.6667, 0.0727], ["N", 0.8333, 0.1667, 0.0727], ["Ga", 0.0, 0.5, 0.1167], ["Ga", 0.1667, 0.8333, 0.1167], ["Ga", 0.0, 0.0, 0.1167], ["Ga", 0.1667, 0.3333, 0.1167], ["Ga", 0.3333, 0.6667, 0.1167], ["Ga", 0.3333, 0.1667, 0.1167], ["Ga", 0.5, 0.5, 0.1167], ["Ga", 0.6667, 0.8333, 0.1167], ["Ga", 0.5, 0.0, 0.1167], ["Ga", 0.6667, 0.3333, 0.1167], ["Ga", 0.8333, 0.6667, 0.1167], ["Ga", 0.8333, 0.1667, 0.1167], ["N", 0.1667, 0.6667, 0.131], ["N", 0.3333, 1.0, 0.131], ["N", 0.1667, 0.1667, 0.131], ["N", 0.3333, 0.5, 0.131], ["N", 0.5, 0.8333, 0.131], ["N", 0.5, 0.3333, 0.131], ["N", 0.6667, 0.6667, 0.131], ["N", 0.8333, 1.0, 0.131], ["N", 0.6667, 0.1667, 0.131], ["N", 0.8333, 0.5, 0.131], ["N", 0.0, 0.8333, 0.131], ["N", 1.0, 0.3333, 0.131], ["Ga", 0.1667, 0.6667, 0.175], ["Ga", 0.3333, 1.0, 0.175], ["Ga", 0.1667, 0.1667, 0.175], ["Ga", 0.3333, 0.5, 0.175], ["Ga", 0.5, 0.8333, 0.175], ["Ga", 0.5, 0.3333, 0.175], ["Ga", 0.6667, 0.6667, 0.175], ["Ga", 0.8333, 1.0, 0.175], ["Ga", 0.6667, 0.1667, 0.175], ["Ga", 0.8333, 0.5, 0.175], ["Ga", 0.0, 0.8333, 0.175], ["Ga", 1.0, 0.3333, 0.175], ["N", 0.0, 0.5, 0.1894], ["N", 0.1667, 0.8333, 0.1894], ["N", 0.0, 0.0, 0.1894], ["N", 0.1667, 0.3333, 0.1894], ["N", 0.3333, 0.6667, 0.1894], ["N", 0.3333, 0.1667, 0.1894], ["N", 0.5, 0.5, 0.1894], ["N", 0.6667, 0.8333, 0.1894], ["N", 0.5, 0.0, 0.1894], ["N", 0.6667, 0.3333, 0.1894], ["N", 0.8333, 0.6667, 0.1894], ["N", 0.8333, 0.1667, 0.1894], ["Ga", 0.0, 0.5, 0.2333], ["Ga", 0.1667, 0.8333, 0.2333], ["Ga", 0.0, 0.0, 0.2333], ["Ga", 0.1667, 0.3333, 0.2333], ["Ga", 0.3333, 0.6667, 0.2333], ["Ga", 0.3333, 0.1667, 0.2333], ["Ga", 0.5, 0.5, 0.2333], ["Ga", 0.6667, 0.8333, 0.2333], ["Ga", 0.5, 0.0, 0.2333], ["Ga", 0.6667, 0.3333, 0.2333], ["Ga", 0.8333, 0.6667, 0.2333], ["Ga", 0.8333, 0.1667, 0.2333], ["N", 0.1667, 0.6667, 0.2477], ["N", 0.3333, 1.0, 0.2477], ["N", 0.1667, 0.1667, 0.2477], ["N", 0.3333, 0.5, 0.2477], ["N", 0.5, 0.8333, 0.2477], ["N", 0.5, 0.3333, 0.2477], ["N", 0.6667, 0.6667, 0.2477], ["N", 0.8333, 1.0, 0.2477], ["N", 0.6667, 0.1667, 0.2477], ["N", 0.8333, 0.5, 0.2477], ["N", 0.0, 0.8333, 0.2477], ["N", 1.0, 0.3333, 0.2477], ["H", 0.3333, 1.0, 0.2706], ["H", 0.1667, 0.1667, 0.2706], ["H", 0.3333, 0.5, 0.2706], ["H", 0.5, 0.8333, 0.2706], ["H", 0.6667, 0.6667, 0.2706], ["H", 0.6667, 0.1667, 0.2706], ["H", 0.8333, 0.5, 0.2706], ["H", 0.0, 0.8333, 0.2706], ["H", 1.0, 0.3333, 0.2706], ["O", 0.1991, 0.3254, 0.9638], ["Hf", 0.1666, 0.6787, 0.9269], ["O", 0.3398, 0.0233, 0.7222], ["O", 0.3709, 0.7842, 0.724], ["N", 0.1608, 0.3524, 0.6721], ["O", 0.9343, 0.1561, 0.8961], ["O", 0.7508, 0.952, 0.8425], ["O", 0.6665, 0.833, 0.9572], ["O", 0.1954, 0.1201, 0.8487], ["O", 0.0177, 0.0121, 0.9562], ["O", 0.5527, 0.3546, 0.7258], ["O", 0.1259, 0.4028, 0.9187], ["Hf", 0.1985, 0.0106, 0.9299], ["Hf", 0.0242, 0.2033, 0.938], ["Zn", 0.8704, 0.8338, 0.936], ["N", 0.8012, 0.6441, 0.9546], ["O", 0.7034, 0.4747, 0.904], ["O", 0.4932, 0.5258, 0.9615], ["Hf", 0.7195, 0.3359, 0.8721], ["Hf", 0.044, 0.122, 0.7564], ["O", 0.8398, 0.0348, 0.7861], ["Hf", 0.2909, 0.8699, 0.7526], ["N", 0.4275, 0.7579, 0.8442], ["Hf", 0.6105, 0.4666, 0.8204], ["O", 0.1904, 0.5124, 0.8196], ["O", 0.5928, 0.9338, 0.8953], ["Hf", 0.8052, 0.1439, 0.8249], ["Hf", 0.1287, 0.5024, 0.7678], ["Hf", 0.0046, 0.3452, 0.6958], ["O", 0.5172, 0.5968, 0.7205], ["Zn", 0.9802, 0.6587, 0.6911], ["O", 0.6976, 0.8394, 0.6702], ["Hf", 0.7217, 0.0867, 0.7528], ["O", 0.1345, 0.1111, 0.7954], ["O", 0.4879, 0.6639, 0.9088], ["O", 0.7277, 0.1996, 0.7893], ["N", 0.6349, 0.6699, 0.8336], ["O", 0.0362, 0.9061, 0.8989], ["O", 0.9868, 0.6541, 0.9076], ["Hf", 0.4959, 0.095, 0.804], ["N", 0.5508, 0.2901, 0.7925], ["N", 0.7621, 0.7587, 0.8954], ["O", 0.6778, 0.9212, 0.7269], ["N", 0.3246, 0.666, 0.9544], ["Hf", 0.6416, 0.5196, 0.6968], ["O", 0.8757, 0.3299, 0.8466], ["O", 0.634, 0.3472, 0.6716], ["O", 0.1968, 0.1679, 0.7289], ["O", 0.4014, 0.4322, 0.8129], ["O", 0.9243, 0.4672, 0.7637], ["Hf", 0.3222, 0.5126, 0.6936], ["Hf", 0.191, 0.2936, 0.8184], ["O", 0.5129, 0.9974, 0.9593], ["Hf", 0.5134, 0.7454, 0.7434], ["O", 0.1433, 0.7017, 0.7788], ["O", 0.5075, 0.9662, 0.7701], ["Hf", 0.9474, 0.6707, 0.763], ["Hf", 0.4474, 0.6368, 0.8118], ["O", 0.5936, 0.1796, 0.9006], ["O", 0.1585, 0.8291, 0.6729], ["O", 0.962, 0.8295, 0.7896], ["Zn", 0.3396, 0.8372, 0.6845], ["Hf", 0.3257, 0.4892, 0.9355], ["O", 0.8126, 0.5741, 0.7272], ["Hf", 0.0132, 0.0508, 0.8738], ["Hf", 0.8383, 0.9867, 0.6944], ["O", 0.2294, 0.3579, 0.8646], ["Hf", 0.1493, 0.9503, 0.8199], ["Hf", 0.6949, 0.3734, 0.7587], ["O", 0.9134, 0.1751, 0.7295], ["Hf", 0.5116, 0.841, 0.9355], ["Hf", 0.6313, 0.5889, 0.9242], ["O", 0.3457, 0.9804, 0.8392], ["O", 0.6151, 0.7661, 0.7822], ["Zn", 0.5315, 0.1706, 0.9416], ["O", 0.3302, 0.8439, 0.9073], ["O", 0.4794, 0.4894, 0.6692], ["O", 0.9463, 0.8882, 0.8435], ["O", 0.7869, 0.5268, 0.8483], ["O", 0.4997, 0.0198, 0.6721], ["O", 0.3241, 0.1439, 0.6738], ["Hf", 0.7924, 0.8407, 0.8085], ["O", 0.1658, 0.8359, 0.9549], ["O", 0.3481, 0.1465, 0.9583], ["Hf", 0.3471, 0.2684, 0.8799], ["O", 0.1651, 0.1645, 0.9091], ["O", 0.092, 0.8057, 0.7304], ["O", 0.349, 0.6337, 0.7725], ["O", 0.4341, 0.4133, 0.9107], ["O", 0.6186, 0.1202, 0.8436], ["O", 0.8143, 0.648, 0.6712], ["Hf", 0.5021, 0.1766, 0.6981], ["Hf", 0.8409, 0.4822, 0.9363], ["N", 0.1627, 0.4753, 0.7245], ["O", 0.5232, 0.3225, 0.8559], ["O", 0.9528, 0.9512, 0.7273], ["O", 0.9778, 0.4905, 0.6732], ["O", 0.8539, 0.1573, 0.6718], ["O", 0.0102, 0.9995, 0.6712], ["O", 0.0192, 0.5362, 0.9593], ["O", 0.6828, 0.3326, 0.9607], ["O", 0.0853, 0.7624, 0.8437], ["O", 0.0003, 0.1951, 0.8405], ["Hf", 0.1486, 0.0009, 0.7036], ["O", 0.339, 0.6692, 0.669], ["Hf", 0.4602, 0.0038, 0.878], ["Hf", 0.0374, 0.3636, 0.8762], ["Hf", 0.9059, 0.7091, 0.873], ["O", 0.1541, 0.5819, 0.8802], ["O", 0.8783, 0.3782, 0.9018], ["O", 0.2913, 0.9935, 0.786], ["O", 0.0948, 0.3104, 0.7801], ["Hf", 0.6108, 0.7852, 0.8707], ["O", 0.6686, 0.2055, 0.7289], ["Hf", 0.2177, 0.6811, 0.8423], ["O", 0.8704, 0.1843, 0.961], ["O", 0.3375, 0.0846, 0.8962], ["O", 0.7483, 0.5569, 0.7844]]}, "definitions": "The barrier for holes is the channel's valence edge less the insulator's, and that for electrons is the insulator's conduction edge less the channel's. By our own rule, the glass's valence edge passes over one filled level for every 20 anions, which in oxides usually puts it 0.2 to 0.7 eV under the highest, and with nitrogen can put it further. Its conduction edge passes over up to as many empty levels that are spread over fewer than ten atoms.", "run_times": ["r²SCAN and HSE06 on the channel's crystal (4 atoms): 11 s on 16 vCPUs (Intel Xeon).", "melt, quench and vibrations of the glass with PET-MAD, 6 runs (104 atoms): 1,838 to 2,711 s each on 4 vCPUs (AMD EPYC).", "r²SCAN relaxation of the glass in the DFT code, 6 runs (104 atoms): 226 to 675 s each on 16 vCPUs (AMD EPYC, Intel Xeon).", "levels of the glass in the DFT code, once with HSE06 and twice with dielectric-dependent PBE0, 6 runs (104 atoms): 447 to 1,180 s each on 16 vCPUs (AMD EPYC, Intel Xeon).", "melt and quench of the insulator on the channel with PET-MAD, 10 runs (286 atoms): 739 to 1,872 s each on 16 vCPUs (AMD EPYC, Intel Xeon).", "r²SCAN relaxation of the stack in the DFT code, 10 runs (376 atoms): 419 to 1,129 s each on 16 vCPUs (AMD EPYC, Intel Xeon)."]}